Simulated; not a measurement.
{"formula": "Cu3VTe3Se", "space_group": "R3m", "property": "surface energy and band edges", "of": {"face": "(1 0 -1 1)", "terminations": ["Te, with Se at 0.17 Å beneath it as cut", "Cu, with 2 Te at 1.47 Å beneath it as cut"]}, "method": {"name": "r²SCAN on a slab", "program": "dft"}, "notes": ["The slab's two sides differ, so its energy and stress are their means, and any pair of numbers is in the order of the terminations.", "The slab is bare and stoichiometric. A learned potential (PET-OMat) chose its cut.", "The values leave out spin–orbit coupling.", "The remaining notes are on the crystal's structure and ground state.", "r²SCAN puts Cu's and Ag's filled d levels too high, so such a compound's gap is typically 0.6 to 1.1 eV too narrow, and can close."], "caution": "Some of these results are doubtful; see the notes after them.", "values": {"mean_surface_energy_J_per_m2": null, "ionisation_energy_eV": null, "electron_affinity_eV": null}, "structure": {"cell": {"a": 8.174, "c": 10.265}, "sites": [["Cu", "9b", 0.1638, 0.8362, 0], ["V", "3a", 0, 0, 0.1662], ["Te", "9b", 0.1704, 0.8296, 0.2496], ["Se", "3a", 0, 0, 0.9379]], "relaxed_in": "r²SCAN", "starting_structure": "a calculated one from the Materials Project", "slab": {"atoms": 32, "thickness_A": 23.3, "surface_cell": {"a": 5.83, "b": 5.83, "gamma": 91.0}}}, "ground_state": {"method": "r²SCAN", "program": "dft", "energy_above_hull_meV_per_atom": 2, "magnetic_order": "none"}, "notes_on_the_results": {"notes": ["As cut, the slab has an electric field inside, from a polar cut or from charge that passes between its sides, and it wasn't relaxed. Another termination of this face needn't have one. Such a field tilts a slab's levels, and makes its energy depend on its thickness. So its figures are unreliable, and none is given as a value.", "The cut breaks 2.9 Cu–Se (2.40 Å) and 2.9 Cu–Te (2.56 Å) bonds per nm², besides 2.9 Cu–V (2.88 Å) contacts, for the two new faces together."], "on_the_method": {"known_error": "None applies, since it gives no value."}}, "run_times": {"this_property": ["The learned potential PET-OMat, first guess at the structure, which DFT may not use (8 atoms): 8 s on 4 vCPUs (AMD EPYC).", "The learned potential PET-OMat, screening and relaxations of candidate slabs, 3 runs (at most 128 atoms): from 49 s (1 face) to 3.9 min (12 faces) on 16 vCPUs (AMD EPYC), summing to 5.7 min.", "r²SCAN single point, 16 runs: from 12 s (16 atoms, 96 k-points) to 3.3 min (64 atoms, 16 k-points, cell with vacuum) on 16 vCPUs, summing to 19 min.", "r²SCAN single point, 7 runs: from 28 s (8 atoms, 150 k-points) to 1.8 min (8 atoms, 931 k-points) on 4 vCPUs (Intel Xeon), summing to 6.7 min.", "r²SCAN relaxation in a fixed cell, 9 runs (cell with vacuum): from 36 s (40 atoms, 25 k-points, 4 steps) to 1.9 min (64 atoms, 9 k-points, 5 steps) on 16 vCPUs, summing to 9.6 min.", "r²SCAN single point with band energies, 4 runs (cell with vacuum): from 2.4 min (40 atoms, 49 k-points, bands at 7 k-points) to 4.7 min (40 atoms, 20 k-points, bands at 29 k-points) on 16 vCPUs, summing to 12 min.", "r²SCAN single point with band energies (8 atoms, 108 k-points, bands at 1 k-point): 13 s on 4 vCPUs (Intel Xeon).", "HSE06 single point with band energies (8 atoms, 108 k-points, bands at 5 k-points): 59 s on 16 vCPUs (AMD EPYC).", "HSE06 single point (8 atoms, 108 k-points): 55 s on 16 vCPUs (AMD EPYC).", "HSE06 single point, 4 runs (cell with vacuum): from 78 s (24 atoms, 9 k-points) to 4.7 min (48 atoms, 4 k-points) on 16 vCPUs, summing to 11 min.", "Together these used 16 vCPU-hours.", "These runs were for 5 cuts of its faces together."]}}